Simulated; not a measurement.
{"formula": "Cr7Al45", "space_group": "C2/m", "property": "surface energy and work function", "of": {"face": "(0 0 1)", "termination": "half a plane of Al, with Al at 0.14 Å and Al at 0.62 Å beneath it as cut"}, "method": {"name": "r²SCAN on a slab", "program": "dft", "known_error": "In our r²SCAN tests on four faces of Fe and Ni, work functions were 0.25 to 1.0 eV too low, and Fe's mean surface energy matched measurement; other magnets' are untested."}, "notes": ["The slab was started in the crystal's magnetic order, and no other was tried at the face.", "The surface stress is rough: in our test on one face of a metal, it went from 0.8 to 1.9 N/m with the mesh and the thickness.", "The moments are sizes, for each element's outermost atoms, however deep those lie. Each is within a sphere whose radius is about 0.4 of its atom's shortest bond, so a change in that bond at the face changes the value by that alone.", "The cut leaves half of one plane on each side, and a face that ends in a whole plane can have very different values.", "The cut breaks 36.5 Al–Al (2.55 to 2.84 Å) and 20.9 Cr–Al (2.54 to 2.84 Å) bonds per nm², for the two new faces together.", "The slab is bare and stoichiometric. A learned potential (PET-OMat) chose its cut and starting positions, from which r²SCAN relaxed it. A reconstruction may have been missed, and no other thickness was tried.", "The remaining notes are on the crystal's structure and ground state.", "r²SCAN puts the magnetic metals Cr, Fe and Co too low in energy beside many of their compounds, so one that has been made can seem unstable, most of all where that element is among its competing phases.", "r²SCAN can give a metal moments that are too large, or that the real one lacks, and can choose the wrong order."], "caution": "Some of these results are doubtful; see the notes after them.", "values": {"surface_energy_J_per_m2": 1.4, "work_function_eV": 4.15, "tensile_surface_stress_averaged_over_directions_N_per_m": 1.2, "outer_atoms_move_out_from_slab_middle_A": {"Al": 0.17}, "moment_within_spheres_of_topmost_atoms_μB": {"Cr": {"least": 2.23, "greatest": 2.74}}, "their_moment_within_spheres_in_the_crystal_μB": {"Cr": 0.38}}, "structure": {"cell": {"a": 20.454, "b": 7.501, "c": 10.857, "beta": 107.5}, "sites": [["Cr", "2a", 0, 0, 0], ["Cr", "4i", 0.2506, 0, 0.2395], ["Cr", "8j", 0.085, 0.3275, 0.4176], ["Al", "2d", 0, 0.5, 0.5], ["Al", "4i", 0.0806, 0, 0.4406], ["Al", "4i", 0.0893, 0, 0.8453], ["Al", "4i", 0.1287, 0, 0.1131], ["Al", "4i", 0.2243, 0, 0.992], ["Al", "4i", 0.292, 0, 0.5136], ["Al", "4i", 0.3741, 0, 0.3668], ["Al", "4i", 0.3851, 0, 0.7718], ["Al", "4i", 0.4775, 0, 0.243], ["Al", "8j", 0.0362, 0.1882, 0.2055], ["Al", "8j", 0.0455, 0.1963, 0.6222], ["Al", "8j", 0.0689, 0.3162, 0.9906], ["Al", "8j", 0.1646, 0.3068, 0.8534], ["Al", "8j", 0.1812, 0.187, 0.3543], ["Al", "8j", 0.1899, 0.1869, 0.6177], ["Al", "8j", 0.2066, 0.3118, 0.1339]], "relaxed_in": "r²SCAN", "starting_structure": "a calculated one from the Materials Project", "slab": {"atoms": 104, "thickness_A": 10.4, "surface_cell": {"a": 7.5, "b": 20.45, "gamma": 90.0}}}, "ground_state": {"method": "r²SCAN", "program": "dft", "energy_above_hull_meV_per_atom": 20, "magnetic_order": "antiferromagnetic"}, "notes_on_the_results": {"notes": ["Another cut of this face gives 1.36 J/m², as the mean of its two sides.", "Another cut of this face, which the learned potential puts about as low or lower, wasn't calculated to the end or failed a check."]}, "run_times": {"this_property": ["The learned potential PET-OMat, first guess at the structure, which DFT may not use (104 atoms): 8 s on 4 vCPUs (AMD EPYC).", "The learned potential PET-OMat, screening and relaxations of candidate slabs, 6 runs: from 8 s (at most 96 atoms) to 2.2 min (at most 200 atoms, 3 faces) on 16 vCPUs, summing to 5.5 min.", "r²SCAN relaxation in a fixed cell, 6 runs (104 atoms, spin-polarised, cell with vacuum): from 38 min (10 k-points, 4 steps) to 1.9 h (20 k-points, 5 steps) on 16 vCPUs, summing to 6.8 h.", "r²SCAN relaxation in a fixed cell (104 atoms, 20 k-points, spin-polarised, cell with vacuum, 6 steps): 6.6 h on 32 vCPUs (AMD EPYC).", "r²SCAN single point, 6 runs (104 atoms, spin-polarised, cell with vacuum): from 31 min (24 k-points) to 54 min (40 k-points) on 16 vCPUs (AMD EPYC), summing to 4.0 h.", "r²SCAN single point, 4 runs (104 atoms, spin-polarised): from 26 min (168 k-points) to 75 min (40 k-points, cell with vacuum) on 32 vCPUs (AMD EPYC), summing to 2.7 h.", "r²SCAN relaxation in a fixed cell, with its SCF unconverged (104 atoms, 20 k-points, spin-polarised, cell with vacuum, 2 steps): 1.8 h on 16 vCPUs (AMD EPYC).", "Together these used 499 vCPU-hours.", "These runs were for 7 cuts of its faces together."]}}